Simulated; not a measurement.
{"formula": "Pb3Bi(PO4)3", "space_group": "Cc", "property": "the gap in a hybrid made for molecules, with unscreened exchange at long range", "method": {"name": "a long-range corrected hybrid, starting from the crystal as relaxed in r²SCAN", "program": "dft", "settings": {"hybrid": "CAM-B3LYP"}, "run_in": "CAM-B3LYP", "as_run": ["The DFT code calculated the crystal as relaxed in r²SCAN, with no atom moved, in CAM-B3LYP, which has 19% exact exchange at short range and 65% at long range, with parameters fitted to molecules."], "in_general": "CAM-B3LYP (Yanai et al., 2004) and LC-ωPBE (Vydrov and Scuseria, 2006) lack a crystal's screening. Spin–orbit coupling and zero-point motion are left out. Allowing for those, in our tests CAM-B3LYP's gaps were 1 to 3 eV too wide in semiconductors and main-group oxides, and LC-ωPBE's 4 to 5, reaching 5 and 7 with partly filled d shells. CAM-B3LYP was within about 1 eV in alkali halides and alkaline-earth fluorides. The DFT code gives the levels and the moments. Our own scripts find the band edges, taking levels between the k-mesh's points from a like hybrid of shorter range.", "caveats": ["Spin–orbit coupling, which is left out, may narrow this gap. In our tests on 266 insulators with bismuth, pooled over methods from PBE and r²SCAN to hybrids and G₀W₀, it took 0.45 eV off the gap in the median, and up to 1.7.", "The real crystal is cubic, with Pb and Bi mixed on one site. This is an ordered model of it."]}, "notes": ["The DFT code calculated the crystal as relaxed in r²SCAN, with no atom moved, in CAM-B3LYP, which has 19% exact exchange at short range and 65% at long range, with parameters fitted to molecules."], "values": {"band_gap_by_CAM-B3LYP_in_eV": 8.08}, "structure": {"cell": {"a": 10.427, "b": 14.722, "c": 9.016, "beta": 125.27}, "sites": [["Pb", "4a", 0, 0.0046, 0], ["Pb", "4a", 0.0809, 0.4289, 0.8598], ["Pb", "4a", 0.108, 0.2524, 0.2051], ["Bi", "4a", 0.3319, 0.168, 0.8545], ["P", "4a", 0.2502, 0.3702, 0.6072], ["P", "4a", 0.3135, 0.0618, 0.4823], ["P", "4a", 0.4455, 0.31, 0.2252], ["O", "4a", 0.0451, 0.1255, 0.6933], ["O", "4a", 0.079, 0.3448, 0.4468], ["O", "4a", 0.1569, 0.0768, 0.2985], ["O", "4a", 0.2546, 0.4041, 0.7708], ["O", "4a", 0.2697, 0.3339, 0.0995], ["O", "4a", 0.2885, 0.073, 0.6358], ["O", "4a", 0.305, 0.4453, 0.5376], ["O", "4a", 0.3518, 0.2837, 0.6595], ["O", "4a", 0.3727, 0.0374, -0.0003], ["O", "4a", 0.44, 0.127, 0.5103], ["O", "4a", 0.4686, 0.2116, 0.1837], ["O", "4a", 0.501, 0.3197, 0.4239]], "relaxed_in": "r²SCAN", "starting_structure": "a calculated one from the Materials Project"}, "notes_on_the_results": {"notes": ["Band gap (CAM-B3LYP): 8.08 eV, indirect, from the zone-boundary point k = (1, 0, −0.5) to a point near k = (0.08, 0.5, 0.17). The least direct gap is 8.10 eV, at a point near k = (0.92, 0, −0.53). Spin–orbit coupling, which is left out, may narrow this gap. In our tests on 266 insulators with bismuth, pooled over methods from PBE and r²SCAN to hybrids and G₀W₀, it took 0.45 eV off the gap in the median, and up to 1.7. r²SCAN's own gap is 4.29 eV, and its least direct gap is 4.33 eV. Here k is in the reciprocal axes of the conventional cell."]}, "run_times": {"this_calculation": ["CAM-B3LYP single point (38 atoms, 2×2×2 k-mesh): 3.2 min on 16 vCPUs (AMD EPYC).", "The DFT code, double-range-separated hybrid single point with band energies (38 atoms, 2×2×2 k-mesh, bands at 2 k-points): 3.4 min on 16 vCPUs (AMD EPYC).", "Together these used 1.8 vCPU-hours."]}}